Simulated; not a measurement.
{"formula": "Tm2Pd2In", "space_group": "P4/mbm", "property": "optical response and colour of a metal", "method": {"name": "r²SCAN", "program": "our DFT code", "known_error": "In our tests on 21 metals, its reflectance near 633 nm missed the measured one by 4 percentage points in the median, but by 19 to 28 in copper, TiN and AuAl₂, and in an earlier test by 38 in VN."}, "notes": ["The spectrum is that of independent particles, without local fields or spin–orbit coupling. The free electrons' damping isn't calculated, but taken as 0.1 eV. The transitions between bands are smeared by 0.1 eV, and their lifetimes, which would smooth peaks and dips, are left out.", "A reflectance is a flat surface's at normal incidence, and the colour is that of its mirror reflection in daylight. They and ε are means over polarisations. The film is free-standing and has that mean ε, and the sunlight is AM1.5G. The sphere is far smaller than the wavelength, and a value for a range is a mean over photon energy.", "The 4f electrons of Tm are held in the core, so every transition from or to them is missing.", "The lowest plasmon is taken as the first energy at which ε₁ rises through zero with an ε₂ under 2, or under 5 if that zero is sharp. The strongest peak of energy loss can lie far higher. Over 8 eV ε₁ often grazes zero, so the plasmon can be many eV wide, and another zero could have counted. Its energy hasn't been tested against measurement.", "The remaining notes are on the crystal's structure and ground state.", "Tm is calculated as trivalent, with its 4f electrons held in the core, so their moment and levels are left out. Its PAW file is pslibrary's, regenerated with an added f projector that was set by agreement with VASP."], "caution": "The crystal's structure or ground state is in some doubt; see the notes after the results.", "values": {"unscreened_plasma_energy_of_free_electrons_eV": 3.8, "least_unscreened_plasma_energy_over_polarisations_eV": 3.36, "polarisation_of_plasmon_and_onset": "along c", "lowest_plasmon_eV": 13.42, "interband_onset_eV": null, "reflectance_percent": {"450 nm": 49, "550 nm": 50, "633 nm": 54, "650 nm": 56}, "permittivity_at_633_nm": {"ε1": -3.9, "ε2": 13}, "interband_ε2": {"0.5 eV": 86, "0.75 eV": 62, "1 eV": 40, "1.25 eV": 24, "1.5 eV": 19, "2 eV": 13, "3 eV": 10, "5 eV": 6.4}, "plasmonic_quality_−ε1/ε2_at_633_nm": 0.3, "colour_CIELAB": {"L*": 76, "a*": 2, "b*": 2, "C*": 3}, "sunlight_absorbed_by_an_opaque_piece_percent": 39, "daylight_through_a_10_nm_film_percent": 32, "width_of_hyperbolic_range_eV": 0.0, "absorption_of_a_small_sphere_in_water_um2_per_um3": {"400 to 700 nm": 21, "700 to 1350 nm": 5.6}, "mean_interband_ε2_from_800_to_2500_nm": 43}, "structure": {"cell": {"a": 7.638, "c": 3.597}, "sites": [["Tm", "4g", 0.1727, 0.6727, 0], ["Pd", "4h", 0.3715, 0.8715, 0.5], ["In", "2b", 0, 0, 0.5]], "relaxed_in": "r²SCAN", "starting_structure": "a calculated one from the Materials Project"}, "ground_state": {"method": "r²SCAN", "program": "our DFT code", "energy_above_hull_meV_per_atom": 0, "magnetic_order_without_4f_moments": "none"}, "notes_on_the_results": {"notes": ["The free electrons' plasma energy is 3.80 eV (3.4 across c and 4.6 along c). The plasmon is given for light polarised along c, where the crystal conducts best. That polarisation's ε₁ first rises through zero at 3.23 eV, but with an ε₂ of 9.6 that is too damped to count as a plasmon. The lowest zero that is sharp, or has little loss, is the plasmon at 13.42 eV.", "For light polarised along c, the ε₂ of the transitions between bands is already over 1 at 0.3 eV, the lowest energy that is looked at, so no onset is given. A clear window, in which it stays under 1 just above the plasmon, is looked for only where the plasmon lies under 5 eV.", "At 633 nm, depending on the polarisation, it reflects 51% across c and 59% along c, a contrast of 8 points.", "The absorption of a small sphere of it in water has no strong, clear peak between 0.5 and 5 eV, but rises to 83 μm² per μm³ by 5 eV. The sphere's plasmon needs ε₁ near −3.5 and a small ε₂.", "From 3.23 eV to 3.55 eV, ε₁ is negative for one polarisation and positive for another. But to count as hyperbolic it has to be larger in size than ε₂ in both, and no such range is 0.05 eV wide. Within that stretch it comes nearest at 3.36 eV, where ε is −1.4 + 9.5i across c and 0.92 + 10i along c.", "The remaining notes are on the crystal's structure and ground state.", "Learned potentials relaxed some other structures of this formula and put them higher, and DFT didn't calculate them, so one may still be lower."]}, "run_times": {"this_property": ["Our DFT code, r²SCAN single point with independent-particle optics (10 atoms, 300 k-points, 100 empty bands): 22 min on 4 vCPUs (AMD EPYC)."]}}